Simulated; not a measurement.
{"formula": "Co3(SeO3)3·H2O", "space_group": "P-1", "property": "magnetic ordering temperature, exchange couplings and magnons", "method": {"name": "r²SCAN+U (U = 2.3 eV on Co) fit to collinear orders' energies, with a classical Monte Carlo", "program": "The DFT code and UppASD 6.0.2", "known_error": "On oxides and fluorides with a U it was mostly too low, and came within a quarter of the measured ordering temperature for 7 of 9 in our first test but only 1 of 11 in a second, where it gave 0.1 to 2 times the measured one, and it was far too high for a ferromagnetic iodide."}, "notes": ["These values belong to the calculated collinear order, which may well not be the real one, and another order would have others.", "The couplings are from the energies of collinear orders, with the relaxed crystal held. 22 runs were made, in cells of up to 72 atoms. The k-meshes have 12 to 27 points.", "The Curie–Weiss temperature is much rougher than an ordering temperature, and can have the wrong sign where couplings compete.", "A coupling's neighbours are the number of such pairs that an atom of its first site has, on average.", "With the same couplings, quantum spins S would have mean-field and Curie–Weiss temperatures (S + 1)/S times as large as these classical ones.", "With a U the couplings and magnons may still be too strong. Classical spins order too low, which can hide that in the temperature.", "An element's sites are numbered as they come in the structure.", "The remaining notes are on the crystal's structure and ground state.", "In our tests on oxides, the gap in r²SCAN with a U missed measured ones by 0.5 eV on average, and was about as often too wide as too narrow.", "r²SCAN+U can choose the wrong magnetic order, or give one to a crystal that really has none."], "values": {"neel_temperature_K": null, "mean_field_temperature_K": null, "curie_weiss_temperature_K": -38, "model_keeps_the_order": null, "magnon_bandwidth_meV": null, "mean_spins_with_what_they_induce_μB": {"Co1": 3.0, "Co2": 3.0, "Co3": 3.0, "Co4": 3.0}, "chief_couplings": [{"pair": "Co2–Co4", "distance_Å": 3.18, "neighbours": 2, "spins": "parallel", "J_meV": 1.98}, {"pair": "Co2–Co4", "distance_Å": 5.83, "neighbours": 2, "spins": "opposed", "J_meV": -0.3}, {"pair": "Co3–Co3", "distance_Å": 3.22, "neighbours": 1, "spins": "opposed", "J_meV": -1.1}, {"pair": "Co3–Co3", "distance_Å": 5.61, "neighbours": 1, "spins": "parallel", "J_meV": -0.62}, {"pair": "Co4–Co4", "distance_Å": 3.52, "neighbours": 1, "spins": "opposed", "J_meV": -5.48}, {"pair": "Co1–Co4", "distance_Å": 3.63, "neighbours": 2, "spins": "opposed", "J_meV": -2.3}, {"pair": "Co1–Co4", "distance_Å": 5.22, "neighbours": 2, "spins": "parallel", "J_meV": -0.58}, {"pair": "Co3–Co4", "distance_Å": 3.71, "neighbours": 1, "spins": "parallel", "J_meV": -0.39}, {"pair": "Co3–Co4", "distance_Å": 4.02, "neighbours": 1, "spins": "opposed", "J_meV": -1.62}, {"pair": "Co3–Co4", "distance_Å": 4.95, "neighbours": 1, "spins": "opposed", "J_meV": -1.41}, {"pair": "Co3–Co4", "distance_Å": 4.95, "neighbours": 1, "spins": "opposed", "J_meV": 1.03}, {"pair": "Co2–Co3", "distance_Å": 3.79, "neighbours": 2, "spins": "opposed", "J_meV": -4.58}, {"pair": "Co2–Co3", "distance_Å": 4.88, "neighbours": 2, "spins": "parallel", "J_meV": -0.08}, {"pair": "Co1–Co3", "distance_Å": 3.88, "neighbours": 2, "spins": "opposed", "J_meV": -1.24}, {"pair": "Co1–Co3", "distance_Å": 5.98, "neighbours": 2, "spins": "parallel", "J_meV": -0.78}, {"pair": "Co1–Co2", "distance_Å": 5.98, "neighbours": 2, "spins": "parallel", "J_meV": -0.79}]}, "structure": {"cell": {"a": 8.121, "b": 8.27, "c": 8.54, "alpha": 69.28, "beta": 62.95, "gamma": 67.54}, "sites": [["Co", "1a", 0, 0, 0], ["Co", "1h", 0.5, 0.5, 0.5], ["Co", "2i", 0.1538, 0.5368, 0.2978], ["Co", "2i", 0.2168, 0.3559, 0.8896], ["H", "2i", 0.4455, 0.3084, 0.0999], ["H", "2i", 0.4612, 0.6238, 0.814], ["Se", "2i", 0.0675, 0.7324, 0.7375], ["Se", "2i", 0.2966, 0.1694, 0.5629], ["Se", "2i", 0.3248, 0.8283, 0.2007], ["O", "2i", 0.0354, 0.4457, 0.1735], ["O", "2i", 0.0463, 0.195, 0.065], ["O", "2i", 0.0976, 0.3269, 0.5269], ["O", "2i", 0.1968, 0.7861, 0.1138], ["O", "2i", 0.2091, 0.0203, 0.7475], ["O", "2i", 0.2884, 0.6027, 0.7427], ["O", "2i", 0.3102, 0.6395, 0.3731], ["O", "2i", 0.3661, 0.2886, 0.6425], ["O", "2i", 0.4181, 0.3721, 0.1913], ["O", "2i", 0.4487, 0.2259, 0.9538]], "relaxed_in": "r²SCAN+U (U = 2.3 eV on Co)", "starting_structure": "a measured one from the Crystallography Open Database"}, "measured": ["The measured magnetic order is antiferromagnetic, at 2 K, by neutron diffraction, on a powder (Taddei et al., arXiv:1910.08175, 2019).", "A real order can be non-collinear, or repeat over a longer distance than any of the few arrangements that are calculated."], "ground_state": {"method": "r²SCAN+U", "program": "dft", "energy_above_hull_meV_per_atom": 0, "magnetic_order": "antiferromagnetic"}, "notes_on_the_results": {"notes": ["They are fitted to E = −Σ J e·e over pairs of unit vectors, so a positive J favours parallel spins. There are 16 couplings, out to 6.0 Å, which take in those of longer bonds. The fit misses the energies by 0.05 meV per spin, where those energies span 9.1 meV per spin.", "All of one atom's couplings add up to: Co1 +2.78, Co2 +12.0, Co3 +7.04, Co4 +11.1 meV. In such a sum each counts as positive where it favours this order. In the model, parallel spins lie 9.1 meV per spin above this order, with the structure held.", "Cooled in UppASD, the model ends in a spiral or canted state, 0.05 meV per spin below this order. That gain is 1.3% of the cooled state's energy. In that state the Co3–Co4 pairs at 4.95 Å that are opposed in this order have a mean cosine of −0.76, and the Co1–Co3 pairs at 5.98 Å that are parallel in this order have a mean cosine of +0.11. The gain is under twice what the fit misses its own energies by, so it doesn't show which state is really lower.", "In a classical Monte Carlo (UppASD) the cooled state orders at 12 K, against 37 K in mean field. Since that state isn't the collinear order that was calculated, neither of its temperatures is given as a value."]}, "run_times": {"this_property": ["r²SCAN+U single point, 22 runs (spin-polarised): from 24 s to 3.0 min (both of those: 72 atoms, 12 k-points) on 16 vCPUs (AMD EPYC), summing to 23 min.", "UppASD, classical Heisenberg Monte Carlo temperature scan with the model's ground state (12 spins and 58 couplings per cell, supercells of some thousands of spins): 27 s on 16 vCPUs (AMD EPYC).", "Together these used 6.2 vCPU-hours."]}}